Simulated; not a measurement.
{"material": "amorphous La₅₃Al₃₁Ti₁₆ oxide", "nominal_atomic_percent": {"Al": 12.02, "La": 20.54, "O": 61.24, "Ti": 6.2}, "how_its_cells_were_made": "The learned potential PET-MAD-S 1.6 cooled 6 melts of about 98 atoms (starting temperature 3500 to 4100 K) at 77 to 90 K/ps, with its pressure corrected to DFT's, to 45% of their starting temperature, and then to 300 K in a few ps. VASP, in r²SCAN+rVV10 without spin, then relaxed each glass's atoms and volume at 0 K. Springs kept the hot anions from pairing. So fast a quench leaves more disorder than a real glass has, and the composition may really crystallise or unmix.", "cell": "Number 1 of 6. One cell's values scatter about the glass's.", "atoms_in_the_cell": {"Al": 12, "La": 20, "O": 60, "Ti": 6}, "structure": {"method": "A learned potential's quench, last relaxed in r²SCAN+rVV10 by our DFT code.", "cubic_cell_side_angstrom": 11.12, "positions_angstrom": {"Al": [[7.89, 6.51, 2.1], [5.77, 9.0, 1.47], [0.02, 10.51, 8.14], [6.43, 8.37, 9.93], [0.7, 7.61, 9.08], [5.04, 0.05, 10.21], [2.69, 8.53, 3.02], [1.1, 6.3, 0.81], [2.86, 0.53, 8.18], [8.42, 2.68, 5.58], [0.84, 0.21, 2.07], [9.57, 10.96, 5.65]], "La": [[8.05, 0.62, 8.45], [8.43, 0.65, 2.15], [0.24, 3.14, 7.66], [9.68, 4.73, 10.91], [8.78, 7.8, 7.71], [1.92, 6.28, 5.7], [0.07, 3.57, 3.36], [6.93, 3.54, 2.87], [3.94, 3.35, 7.44], [6.3, 3.28, 10.44], [5.55, 6.39, 5.19], [4.69, 9.44, 6.92], [4.29, 6.26, 1.6], [3.81, 6.14, 9.07], [2.01, 0.56, 5.03], [2.44, 3.0, 0.0], [10.65, 8.6, 3.77], [2.5, 9.59, 11.05], [4.52, 0.85, 2.43], [9.81, 8.94, 0.2]], "O": [[3.98, 7.23, 6.85], [10.59, 0.95, 8.79], [3.81, 7.26, 3.66], [9.68, 10.05, 7.2], [6.47, 10.19, 2.51], [6.34, 8.6, 5.25], [10.45, 10.41, 2.09], [9.14, 4.09, 6.37], [7.94, 5.7, 3.72], [6.66, 2.82, 5.99], [6.6, 1.92, 1.23], [4.69, 10.67, 4.64], [6.45, 7.47, 1.94], [2.16, 4.74, 3.5], [9.16, 1.36, 6.39], [8.21, 3.02, 8.95], [11.06, 10.77, 4.83], [0.89, 0.51, 0.28], [3.82, 10.47, 9.1], [0.13, 9.3, 9.41], [8.89, 2.7, 3.89], [7.64, 5.02, 1.09], [0.07, 7.13, 7.56], [7.61, 6.05, 6.52], [1.35, 1.69, 2.82], [8.47, 10.41, 4.38], [5.93, 9.79, 10.96], [3.85, 0.64, 0.23], [9.8, 2.33, 1.07], [0.03, 6.82, 10.56], [1.58, 10.76, 7.39], [2.37, 7.88, 9.5], [4.02, 3.18, 1.97], [6.0, 1.21, 9.37], [8.14, 8.13, 10.15], [4.03, 8.85, 1.62], [6.47, 8.94, 8.28], [6.5, 1.23, 3.91], [5.22, 4.94, 3.36], [9.04, 0.18, 10.78], [3.99, 0.96, 6.87], [1.57, 7.76, 1.7], [2.18, 10.29, 2.59], [8.73, 5.64, 8.89], [5.28, 7.18, 10.5], [9.27, 7.62, 5.36], [4.17, 3.82, 9.92], [6.59, 11.11, 6.3], [0.13, 4.98, 1.46], [9.33, 7.47, 1.94], [1.66, 8.39, 4.51], [0.1, 3.12, 10.13], [1.13, 2.57, 5.69], [6.0, 4.64, 8.22], [10.82, 5.55, 4.71], [2.1, 4.77, 7.74], [2.34, 2.04, 8.8], [4.02, 2.17, 4.53], [2.55, 5.52, 0.18], [3.87, 4.7, 5.54]], "Ti": [[10.51, 1.41, 10.72], [7.78, 4.58, 7.82], [9.08, 5.85, 5.18], [6.6, 10.14, 4.45], [5.56, 1.32, 5.5], [3.68, 3.88, 3.8]]}}, "density": {"method": "The volume that VASP's r²SCAN+rVV10 gave after the learned potential's quench.", "known_error": "It was 4% from the measured density (root mean square) in 45 oxide glasses and dense films.", "g_per_cm3": 5.25}, "thermal_conductivity": {"method": "Calculated by the harmonic theory of Allen and Feldman, in r²SCAN+rVV10 without spin, by our plane-wave PAW DFT code. That relaxed the cell's atoms again at its volume, to 0.003 eV/Å, and found its force constants by perturbation theory, at 500 eV and Γ. They were interpolated to 4×4×4 wavevectors, with the long-ranged forces of the Born charges. A mode's diffusivity sums its couplings to the others by the heat flux, and we gave that sum's delta function a Gaussian's standard deviation of 1.1 meV, which is four spacings of the lower half of the modes. The modes have Bose–Einstein statistics, and the structure is frozen at every temperature. Anharmonicity, the long free paths of sound waves, any electrons' heat and a film's interfaces are left out.", "known_error": "It usually reads low, and it failed its check on films. For about 55 bulk oxide glasses at room temperature, it gave a median 0.8 of the measured value, and 0.65 to 1.1 for eight in ten. About a quarter of those were measured as diffusivities, which we multiplied by our own heat capacities. For 19 oxide and nitride films the median was 0.8 too, but that range was 0.5 to 1.6, and it predicted the changes between one laboratory's films no better than assuming none. In–Zn and In–Ga–Zn oxides read 0.45 to 0.75, and no oxide of Hf or Zr could be checked. Other temperatures are nearly unchecked, and the cold values can be much lower still, as Si₃N₄'s was at 100 K.", "cautions": ["Some of these results are doubtful; see the notes after them."], "at_300_k_w_per_m_k": 0.774, "along_x_y_and_z_at_300_k_w_per_m_k": [0.736, 0.771, 0.816], "by_temperature_w_per_m_k": {"100 K": 0.395, "150 K": 0.542, "200 K": 0.648, "250 K": 0.722, "300 K": 0.774, "400 K": 0.84, "500 K": 0.876, "600 K": 0.898}, "notes_on_the_results": {"cautions": ["In this cell, the Bragg reflections are near or over our limit for a glass, so there may be some crystalline order."]}}, "dielectric_response": {"method": "Perturbation theory in r²SCAN+rVV10 by our DFT code, on a shifted 2×2×2 mesh, with the ions' part from the harmonic modes at Γ. One soft mode can dominate that part in a cell.", "known_error": "These weren't themselves checked against measurements. In 356 oxide cells both constants were a median 2% above those of a method in VASP, whose static constant erred by about 25% against measured oxides. That one was 1.6 to 1.8 times too high for five of nine films with much La or Zr, and only 0.4 to 0.6 of the four highest measured constants, those of Nb₂O₅, SrTa₂O₆, LaLuO₃ and a bismuth borate.", "electronic_dielectric_constant": 3.99, "static_dielectric_constant": 22.9, "mean_born_charges_e": {"Al": 2.74, "La": 4.12, "O": -2.35, "Ti": 4.28}}, "run_times": ["r²SCAN+rVV10 relaxation, perturbation theory with a field and Allen–Feldman sums in our DFT code (98 atoms): 521 s on 16 vCPUs (AMD EPYC)."]}